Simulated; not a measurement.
{"formula": "Ba2PdCu", "space_group": "P2_1/m", "property": "Bader charges", "method": {"name": "r²SCAN, with Bader's analysis of the density", "program": "our DFT code", "known_error": "In our tests on over 100 crystals, our DFT code's and VASP's mean charges of an element differed by 0.01 e in the median, and by about 0.3 e at most, in perchlorates, where our DFT code's match a calculation with all the electrons."}, "notes": ["A Bader charge is not an oxidation state: in a salt it's usually smaller, and in an alloy it also counts how the atoms share the space.", "Our own script averages the atoms' charges, and gives any maximum of the density on a bond between two like atoms of a non-metal or metalloid to those atoms.", "Electrons between the atoms, as in an electride, count as an atom's unless the density has a maximum there."], "caution": "The crystal's structure or ground state is in some doubt; see the notes after the results.", "values": {"mean_charges_e": {"Ba": 1.08, "Pd": -1.34, "Cu": -0.83}, "mean_basin_volumes_Å3": {"Ba": 32.0, "Pd": 34.1, "Cu": 28.5}}, "structure": {"cell": {"a": 6.488, "b": 4.602, "c": 9.05, "beta": 110.44}, "sites": [["Ba", "2e", 0.2236, 0.25, 0.4331], ["Ba", "2e", 0.2282, 0.25, 0.9297], ["Pd", "2e", 0.6082, 0.25, 0.2773], ["Cu", "2e", 0.6119, 0.25, 0.7775]], "relaxed_in": "r²SCAN", "starting_structure": "a guess, made by putting other elements into a known structure and scaling its cell"}, "ground_state": {"method": "r²SCAN", "program": "our DFT code", "energy_above_hull_meV_per_atom": 37, "magnetic_order": "none"}, "repeats": [{"of": "Bader's analysis", "report": ["The program critic2 divided VASP's r²SCAN density of our DFT code's structure among the atoms by Bader's method.", "Bader charges, in e, as each element's mean: Ba +1.08, Pd −1.33 and Cu −0.82."]}], "notes_on_the_results": {"notes": ["The remaining notes are on the crystal's structure and ground state.", "Another structure of this formula, one from Alexandria in space group R3m, lies 28 meV per atom below the crystal."]}, "run_times": {"this_property": ["Our DFT code, r²SCAN single point with Bader charges (8 atoms, 336 k-points): 14 s on 16 vCPUs (AMD EPYC)."]}}